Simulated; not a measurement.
{"series": "Ions by the loss of Br from AsOBrₙ, in the gas", "what_changes": "the number of Br ligands, n", "about": "These values are gathered from the members' own records, and the series may have further members that aren't given here. A pair of members is compared in the methods that have both. The methods disagree on it if two put it in opposite orders, each by more than any stated margin, and it's otherwise too close to tell if one is within that margin. Signs are counted likewise. A percentage is null where the mean size is within the margin. Agreement between methods doesn't show that they're right.", "quantities": [{"quantity": "the threshold at 0 K of dissociative attachment, with the electron on what is lost, in eV", "methods_and_checks": ["A threshold is the least energy that an electron has to bring for the parts at rest, with no barrier or resonance calculated, and a negative one means that the step gives out energy. Single points in PySCF, in a triple-zeta basis with diffuse functions (quadruple zeta for CCSD(T)), on ωB97X-D3(BJ) structures, with a shared spin–orbit shift and, unless the value is vertical, zero-point energy. A member may never have been made. Each ion has the lowest form that any start reached. Other isomers weren't searched for, and may lie lower. Thresholds of attachment aren't checked against measurements."], "members": [{"member": "e⁻ + AsOBr → AsO + Br⁻", "ωB97M-V": -0.47, "PBE0-D3(BJ)": -0.33, "r²SCAN-D4": -0.31, "B2GP-PLYP-D3(BJ)": -0.42, "CCSD(T)": -0.48}, {"member": "e⁻ + AsOBr2 → AsOBr + Br⁻", "ωB97M-V": -2.5, "PBE0-D3(BJ)": -2.22, "r²SCAN-D4": -2.22, "B2GP-PLYP-D3(BJ)": -2.58, "CCSD(T)": -2.57}, {"member": "e⁻ + AsOBr3 → AsOBr2 + Br⁻", "ωB97M-V": -1.14, "PBE0-D3(BJ)": -1.07, "r²SCAN-D4": -1.18, "B2GP-PLYP-D3(BJ)": -0.91, "CCSD(T)": -1.0}], "agreement": {"margin": 0.05, "all methods": {"on_each_member's_sign": {"agree": 3, "disagree": 0}, "on_each_pair's_order": {"agree": 3, "disagree": 0}}, "PBE0-D3(BJ) against ωB97M-V": {"on_each_member's_sign": {"agree": 3, "disagree": 0}, "on_each_pair's_order": {"agree": 3, "disagree": 0}, "mean_difference": 0.163, "mean_absolute_difference_as_percent_of_the_mean_size": 11.9, "mean_absolute_difference_in_changes_between_members_as_percent_of_their_mean_size": 10.3}, "r²SCAN-D4 against ωB97M-V": {"on_each_member's_sign": {"agree": 3, "disagree": 0}, "on_each_pair's_order": {"agree": 3, "disagree": 0}, "mean_difference": 0.133, "mean_absolute_difference_as_percent_of_the_mean_size": 11.7, "mean_absolute_difference_in_changes_between_members_as_percent_of_their_mean_size": 15.8}, "B2GP-PLYP-D3(BJ) against ωB97M-V": {"on_each_member's_sign": {"agree": 3, "disagree": 0}, "on_each_pair's_order": {"agree": 3, "disagree": 0}, "mean_difference": 0.0667, "mean_absolute_difference_as_percent_of_the_mean_size": 8.8, "mean_absolute_difference_in_changes_between_members_as_percent_of_their_mean_size": 15.3}, "CCSD(T) against ωB97M-V": {"on_each_member's_sign": {"agree": 3, "disagree": 0}, "on_each_pair's_order": {"agree": 3, "disagree": 0}, "mean_difference": 0.02, "mean_absolute_difference_as_percent_of_the_mean_size": 5.4, "mean_absolute_difference_in_changes_between_members_as_percent_of_their_mean_size": 10.3}}}, {"quantity": "the threshold at 0 K of dissociative ionisation, in eV", "methods_and_checks": ["A threshold is the least energy that an electron has to bring for the parts at rest, with no barrier or resonance calculated, and a negative one means that the step gives out energy. Single points in PySCF, in a triple-zeta basis with diffuse functions (quadruple zeta for CCSD(T)), on ωB97X-D3(BJ) structures, with a shared spin–orbit shift and, unless the value is vertical, zero-point energy. A member may never have been made. Each ion has the lowest form that any start reached. Other isomers weren't searched for, and may lie lower. The check that follows covers only the members that are marked as within it. On 16 measured thresholds of dissociative ionisation (of halomethanes, three hydrides and three carbonyls), ωB97M-V is off by a mean of 0.25 eV (2.1%), which passes the limit of 3% that was set beforehand, as do its trends."], "members": [{"member": "e⁻ + AsOBr → AsO⁺ + Br + 2 e⁻", "ωB97M-V": 11.09, "PBE0-D3(BJ)": 11.43, "r²SCAN-D4": 11.52, "B2GP-PLYP-D3(BJ)": 11.08, "CCSD(T)": 11.05}, {"member": "e⁻ + AsOBr2 → AsOBr⁺ + Br + 2 e⁻", "ωB97M-V": 11.13, "PBE0-D3(BJ)": 11.36, "r²SCAN-D4": 11.43, "B2GP-PLYP-D3(BJ)": 11.28, "CCSD(T)": 11.26}, {"member": "e⁻ + AsOBr3 → AsOBr2⁺ (rearranged) + Br + 2 e⁻", "note": "AsOBr2⁺ has 1 new O–Br contact at a bonding distance (1.82 Å). So this value isn't comparable with an intact ion's.", "ωB97M-V": 10.99, "PBE0-D3(BJ)": 11.31, "r²SCAN-D4": 11.38, "B2GP-PLYP-D3(BJ)": 11.22, "CCSD(T)": 11.25}], "agreement": {"margin": 0.05, "all methods": {"on_each_member's_sign": {"agree": 3, "disagree": 0}, "on_each_pair's_order": {"agree": 0, "disagree": 2, "too_close_to_tell": 1}}, "PBE0-D3(BJ) against ωB97M-V": {"on_each_member's_sign": {"agree": 3, "disagree": 0}, "on_each_pair's_order": {"agree": 1, "disagree": 0, "too_close_to_tell": 2}, "mean_difference": 0.297, "mean_absolute_difference_as_percent_of_the_mean_size": 2.7, "mean_absolute_difference_in_changes_between_members_as_percent_of_their_mean_size": 78.6}, "r²SCAN-D4 against ωB97M-V": {"on_each_member's_sign": {"agree": 3, "disagree": 0}, "on_each_pair's_order": {"agree": 1, "disagree": 0, "too_close_to_tell": 2}, "mean_difference": 0.373, "mean_absolute_difference_as_percent_of_the_mean_size": 3.4, "mean_absolute_difference_in_changes_between_members_as_percent_of_their_mean_size": 92.9}, "B2GP-PLYP-D3(BJ) against ωB97M-V": {"on_each_member's_sign": {"agree": 3, "disagree": 0}, "on_each_pair's_order": {"agree": 1, "disagree": 1, "too_close_to_tell": 1}, "mean_difference": 0.123, "mean_absolute_difference_as_percent_of_the_mean_size": 1.2, "mean_absolute_difference_in_changes_between_members_as_percent_of_their_mean_size": 171.4}, "CCSD(T) against ωB97M-V": {"on_each_member's_sign": {"agree": 3, "disagree": 0}, "on_each_pair's_order": {"agree": 0, "disagree": 1, "too_close_to_tell": 2}, "mean_difference": 0.117, "mean_absolute_difference_as_percent_of_the_mean_size": 1.3, "mean_absolute_difference_in_changes_between_members_as_percent_of_their_mean_size": 214.3}}}, {"quantity": "the threshold at 0 K of dissociative attachment, with the electron on what remains, in eV", "methods_and_checks": ["A threshold is the least energy that an electron has to bring for the parts at rest, with no barrier or resonance calculated, and a negative one means that the step gives out energy. Single points in PySCF, in a triple-zeta basis with diffuse functions (quadruple zeta for CCSD(T)), on ωB97X-D3(BJ) structures, with a shared spin–orbit shift and, unless the value is vertical, zero-point energy. A member may never have been made. Each ion has the lowest form that any start reached. Other isomers weren't searched for, and may lie lower. Thresholds of attachment aren't checked against measurements."], "members": [{"member": "e⁻ + AsOBr → AsO⁻ + Br", "ωB97M-V": 1.48, "PBE0-D3(BJ)": 1.52, "r²SCAN-D4": 1.54, "B2GP-PLYP-D3(BJ)": 1.58, "CCSD(T)": 1.54}, {"member": "e⁻ + AsOBr2 → AsOBr⁻ + Br", "ωB97M-V": -1.1, "PBE0-D3(BJ)": -0.84, "r²SCAN-D4": -0.77, "B2GP-PLYP-D3(BJ)": -1.13, "CCSD(T)": -1.08}, {"member": "e⁻ + AsOBr3 → AsOBr2⁻ + Br", "ωB97M-V": -2.14, "PBE0-D3(BJ)": -1.89, "r²SCAN-D4": -1.93, "B2GP-PLYP-D3(BJ)": -2.01, "CCSD(T)": -2.0}], "agreement": {"margin": 0.05, "all methods": {"on_each_member's_sign": {"agree": 3, "disagree": 0}, "on_each_pair's_order": {"agree": 3, "disagree": 0}}, "PBE0-D3(BJ) against ωB97M-V": {"on_each_member's_sign": {"agree": 3, "disagree": 0}, "on_each_pair's_order": {"agree": 3, "disagree": 0}, "mean_difference": 0.183, "mean_absolute_difference_as_percent_of_the_mean_size": 11.7, "mean_absolute_difference_in_changes_between_members_as_percent_of_their_mean_size": 6.1}, "r²SCAN-D4 against ωB97M-V": {"on_each_member's_sign": {"agree": 3, "disagree": 0}, "on_each_pair's_order": {"agree": 3, "disagree": 0}, "mean_difference": 0.2, "mean_absolute_difference_as_percent_of_the_mean_size": 12.7, "mean_absolute_difference_in_changes_between_members_as_percent_of_their_mean_size": 7.5}, "B2GP-PLYP-D3(BJ) against ωB97M-V": {"on_each_member's_sign": {"agree": 3, "disagree": 0}, "on_each_pair's_order": {"agree": 3, "disagree": 0}, "mean_difference": 0.0667, "mean_absolute_difference_as_percent_of_the_mean_size": 5.5, "mean_absolute_difference_in_changes_between_members_as_percent_of_their_mean_size": 4.4}, "CCSD(T) against ωB97M-V": {"on_each_member's_sign": {"agree": 3, "disagree": 0}, "on_each_pair's_order": {"agree": 3, "disagree": 0}, "mean_difference": 0.0733, "mean_absolute_difference_as_percent_of_the_mean_size": 4.7, "mean_absolute_difference_in_changes_between_members_as_percent_of_their_mean_size": 3.3}}}]}